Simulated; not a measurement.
{"formula": "PbPtH2F8", "space_group": "C2/m", "property": "refractive index and optical absorption", "method": {"name": "r²SCAN+rVV10 by independent particles, moved to HSE06's gap, without excitons, local fields, phonons or spin–orbit coupling", "program": "dft", "known_error": "In our tests on 54 crystals with direct gaps over 1.2 eV, it missed the refractive index measured below the gap by 3% on average, while Abbe numbers were about a quarter too high, and absorption near the edge was often only half the measured."}, "notes": ["Local fields would lower the index and the absorption most for light polarised perpendicular to its chains. If p, d or f levels of Pb and Pt form a band edge, spin–orbit coupling mixes them, which can brighten a weak or forbidden transition, though not one that parity forbids, and can shrink the spread between polarisations.", "If this gap lies between the filled and the empty d levels of Pt, excitations within that shell can absorb light far below it.", "The onsets share the error of HSE06's gap. We have no test on such crystals, and in our tests on nine compounds of Pd, Pt or Ir without moments, none an oxide, fluoride or chloride, HSE06 missed the measured gap by 0.3 eV on average, either way.", "In our tests on five halides of Tl or Pb, HSE06's gap with the coupling was 0.4 to 1.0 eV narrower than the measured one.", "Coordinates of k are in the reciprocal axes of the conventional cell.", "The remaining notes are on the crystal's structure and ground state.", "In our tests on compounds of Rh, Ir, Pd, Pt or Au with oxygen or a halogen, the gap in r²SCAN+rVV10 was typically 30 to 50% narrower than HSE06's, which may itself be too wide.", "With spin–orbit coupling a gap in r²SCAN+rVV10 is usually too narrow, so it needn't be nearer the real one than the gap without."], "caution": "Some of these results are doubtful; see the notes after them.", "structure": {"cell": {"a": 8.287, "b": 5.271, "c": 7.111, "beta": 101.71}, "sites": [["Pb", "2a", 0, 0, 0], ["Pt", "2c", 0, 0, 0.5], ["H", "4i", 0.2899, 0, 0.7688], ["F", "4i", 0.2389, 0, 0.5684], ["F", "4i", 0.3098, 0, 0.9128], ["F", "8j", -0.0098, 0.2443, 0.2935]], "relaxed_in": "r²SCAN+rVV10", "starting_structure": "a calculated one from the Alexandria database"}, "values": {"refractive_index_at_long_wavelengths": 1.66, "electronic_permittivity": 2.77, "refractive_index_at_589_nm": 1.68, "refractive_index_at_589_nm_by_polarisation": {"along b": 1.64, "along a": 1.66, "perpendicular to the ab plane": 1.76}, "birefringence_at_long_wavelengths": 0.113, "birefringence_at_589_nm": 0.119, "abbe_number": 44, "onset_of_direct_absorption_at_1_per_μm_eV": 4.75, "onset_above_band_gap_eV": 0.68, "onset_of_direct_absorption_at_10_per_μm_eV": 7.01, "direct_absorption_at_589_nm_per_μm": 0, "efficiency_of_an_ideal_solar_cell_0.5_μm_thick_by_direct_absorption_percent": 0.0}, "ground_state": {"method": "r²SCAN+rVV10", "program": "dft", "energy_above_hull_meV_per_atom": 77, "magnetic_order": "none"}, "notes_on_the_results": {"notes": ["Every transition is moved up by 1.56 eV, which makes the least direct gap 4.50 eV, as in HSE06. The band gap in HSE06 is 4.07 eV, and without phonons nothing is absorbed between the two.", "The transition across r²SCAN+rVV10's least direct gap, at the zone-boundary point k = (0.5, 0.5, 0), is forbidden or nearly so: its Kane energy 2|p|²/m is under 0.01 eV. No transition at that point up to 3.0 eV higher has a mean Kane energy of 1 eV.", "Some polarisation reaches 1 per μm at 4.73 eV, and at 4.85 eV all of them do, a spread of 0.12 eV. The first polarisation lies along b and the last at 21° from a, 90° apart.", "Up to 12 eV, the mean ε₂, smoothed by 0.1 eV, has peaks of 0.20 at 5.2 eV, 3.0 at 7.7 eV, 6.7 at 8.7 eV and 1.5 at 11.3 eV.", "Spin–orbit coupling, which is left out, narrows the least direct gap by 0.09 eV, and may move the onsets by as much."]}, "run_times": {"this_property": ["HSE06 single point with band energies (12 atoms, 75 k-points, bands at 6 k-points): 29 s on 16 vCPUs (Intel Xeon).", "r²SCAN+rVV10 single point with independent-particle optics (12 atoms, 120 k-points, 60-point k-mesh for the optics, 85 bands, k·p interpolation between the k-points): 94 s on 4 vCPUs (Intel Xeon).", "r²SCAN+rVV10 single point with independent-particle optics (12 atoms, 120 k-points, 1 k-point for the optics, 24 empty bands): 30 s on 4 vCPUs (Intel Xeon).", "Together these used 16 vCPU-minutes."]}}